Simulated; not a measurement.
{"formula": "Bi3BO6", "space_group": "Pnma", "property": "refractive index and optical absorption", "method": {"name": "r²SCAN by independent particles, moved to HSE06's gap, without excitons, local fields, phonons or spin–orbit coupling", "program": "dft", "known_error": "In our tests on 54 crystals with direct gaps over 1.2 eV, it missed the refractive index measured below the gap by 3% on average, while Abbe numbers were about a quarter too high, and absorption near the edge was often only half the measured."}, "notes": ["If p, d or f levels of Bi form a band edge, spin–orbit coupling mixes them, which can brighten a weak or forbidden transition, though not one that parity forbids.", "The onsets share the error of HSE06's gap. In our tests on 56 compounds of Tl, Pb or Bi, HSE06 without spin–orbit coupling missed the measured gap by 0.5 eV on average, and was usually too wide.", "Coordinates of k are in the reciprocal axes of the conventional cell.", "The remaining notes are on the crystal's structure and ground state.", "With spin–orbit coupling a gap in r²SCAN is usually too narrow, so it needn't be nearer the real one than the gap without."], "caution": "Some of these results are doubtful; see the notes after them.", "structure": {"cell": {"a": 13.12, "b": 9.633, "c": 4.695}, "sites": [["Bi", "4c", 0.0663, 0.25, -0.0211], ["Bi", "8d", 0.1359, 0.5555, 0.5333], ["B", "4c", 0.3033, 0.25, 0.5775], ["O", "4c", 0.3026, 0.25, 0.2725], ["O", "4c", 0.4112, 0.25, 0.7189], ["O", "8d", 0.0363, 0.0951, 0.2718], ["O", "8d", 0.2578, 0.1198, 0.6907]], "relaxed_in": "r²SCAN", "starting_structure": "a calculated one from the Alexandria database"}, "values": {"refractive_index_at_long_wavelengths": 2.28, "electronic_permittivity": 5.21, "refractive_index_at_589_nm": 2.39, "refractive_index_at_589_nm_by_polarisation": {"along a": 2.36, "along b": 2.44, "along c": 2.35}, "birefringence_at_long_wavelengths": 0.076, "birefringence_at_589_nm": 0.088, "abbe_number": 16, "onset_of_direct_absorption_at_1_per_μm_eV": 3.59, "onset_above_band_gap_eV": 0.36, "onset_of_direct_absorption_at_10_per_μm_eV": 3.88, "direct_absorption_at_589_nm_per_μm": 0, "efficiency_of_an_ideal_solar_cell_0.5_μm_thick_by_direct_absorption_percent": 0.9}, "ground_state": {"method": "r²SCAN", "program": "dft", "energy_above_hull_meV_per_atom": 85, "magnetic_order": "none"}, "notes_on_the_results": {"notes": ["Every transition is moved up by 0.66 eV, which makes the least direct gap 3.47 eV, as in HSE06. The band gap in HSE06 is 3.23 eV, and without phonons nothing is absorbed between the two.", "The transition across r²SCAN's least direct gap, at a point near k = (0, 0, 0.28), is forbidden or nearly so: its Kane energy 2|p|²/m is under 0.01 eV. The first transition at that point whose mean Kane energy is 1 eV or more lies 0.73 eV higher.", "The polarisations' onsets lie close together: their spread, from where one reaches 1 per μm to where all do, is 0.04 eV.", "Up to 10 eV, the mean ε₂, smoothed by 0.1 eV, has peaks of 7.2 at 5.9 eV and 7.5 at 7.0 eV.", "Spin–orbit coupling, which is left out, narrows the least direct gap by 0.51 eV, and may move the onsets by as much. A solar cell's efficiency could be far from this one.", "The remaining notes are on the crystal's structure and ground state.", "The ground state's band edges weren't searched for again with spin–orbit coupling, so its gap with that may be too wide.", "Without spin–orbit coupling, a wide gap in r²SCAN of an oxide of Bi is typically within about 10% of the measured edge of absorption."]}, "run_times": {"this_property": ["HSE06 single point with band energies (40 atoms, 20 k-points, bands at 10 k-points): 85 s on 32 vCPUs (Intel Xeon).", "r²SCAN single point with independent-particle optics (40 atoms, 36 k-points, 18-point k-mesh for the optics, 292 bands, k·p interpolation between the k-points): 81 s on 16 vCPUs (Intel Xeon).", "r²SCAN single point with independent-particle optics (40 atoms, 36 k-points, 1 k-point for the optics, 64 empty bands): 26 s on 16 vCPUs (Intel Xeon).", "Together these used 74 vCPU-minutes."]}}